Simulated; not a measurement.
{"formula": "RbScPb", "space_group": "P4/nmm", "property": "relaxed structure and formation energy", "method": {"name": "r²SCAN", "program": "our DFT code", "known_error": "On alloys and other crystals with few anions or none in our tests, it missed measured formation enthalpies by 0.05 eV per atom and volumes by 1.5% on average. Its competing phases and elements may have used any of our builds. Put on one zero, their energies agreed within 0.13 meV per atom in nine of ten, but about one magnetic run in fifty ended in another state."}, "notes": ["A learned potential took the relaxation's first steps, and DFT finished it. No distortion of lower symmetry was looked for, except any that an order of spins or orbitals brings, so the crystal may be unstable against one.", "The values with spin–orbit coupling rest on a further run, with no atom moved. All the others leave it out. In our tests on six compounds, our DFT code and VASP differed by 0.01 eV per atom on average in the coupling's effect on the formation energy.", "The hull is built from a list of measured and predicted phases of these elements, in the same method. Most of those were relaxed by a learned potential and then loosely by DFT, which in a few left the potential's cell as it was.", "In our tests the cohesive energies of 22 transition metals missed by 0.4 eV per atom on average, and a compound carries its elements' errors in proportion.", "Without spin–orbit coupling, which lowers free atoms of Tl, Pb, Bi and Po, the cohesive energy is too high.", "The formation energy is relative to bcc Rb, hcp Sc (ferromagnetic in r²SCAN, unlike the real metal; the moments lower that metal by about 40 meV per Sc atom) and fcc Pb.", "Our list of phases has no other structure of this formula, so none was compared.", "Without spin–orbit coupling, the gap in r²SCAN of a compound of Pb, Bi or Po can be far wider than the real one, as it is in PbTe and Bi₂Te₃.", "With spin–orbit coupling a gap in r²SCAN is usually too narrow, so it needn't be nearer the real one than the gap without."], "structure": {"origin_choice": 2, "cell": {"a": 5.213, "c": 8.353}, "sites": [["Rb", "2c", 0.25, 0.25, 0.3645], ["Sc", "2a", 0.75, 0.25, 0], ["Pb", "2c", 0.25, 0.25, 0.8308]], "relaxed_in": "r²SCAN", "before_relaxation": {"source": "a calculated one from the Alexandria database", "space_group": "P4/nmm", "origin_choice": 2, "cell": {"a": 5.23, "c": 8.39}, "sites": [["Rb", "2c", 0.25, 0.25, 0.3621], ["Sc", "2a", 0.75, 0.25, 0], ["Pb", "2c", 0.25, 0.25, 0.8285]]}}, "values": {"formation_energy_eV_per_atom": -0.401, "energy_above_hull_meV_per_atom": 15, "cohesive_energy_eV_per_atom": 2.93, "band_gap_eV": 0.78, "gap_is_direct": false, "least_direct_gap_eV": 0.88, "density_g_per_cm3": 4.94, "volume_Å3_per_atom": 37.83, "magnetic_order": "none", "formation_energy_with_spin_orbit_eV_per_atom": -0.42, "band_gap_with_spin_orbit_eV": 0.6, "least_direct_gap_with_spin_orbit_eV": 0.72, "dimensions_of_bonding": 3, "is_polar": false, "nearest_neighbours_Å": {"Sc–Pb": 2.97, "Rb–Pb": 3.89}, "neighbours": {"Rb": "5 Pb (1 at 3.89 and 4 at 4.03 Å), 4 Sc at 4.01 Å and 4 Rb at 4.33 Å [1 more Pb at 4.46 Å]", "Sc": "4 Pb at 2.97 Å, 4 Sc at 3.69 Å and 4 Rb at 4.01 Å", "Pb": "4 Sc at 2.97 Å and 5 Rb (1 at 3.89 and 4 at 4.03 Å) [1 more Rb at 4.46 Å]"}, "lowest_mixture_of_other_formulas": [{"formula": "Sc5Pb3", "space_group": "P6_3/mcm", "share_of_atoms": 0.533, "formation_energy_eV_per_atom": -0.597, "structure_is_from": "the Materials Project"}, {"formula": "RbPb", "space_group": "I4_1/acd", "share_of_atoms": 0.267, "formation_energy_eV_per_atom": -0.366, "structure_is_from": "the Materials Project"}, {"formula": "Rb", "share_of_atoms": 0.2}], "energy_above_that_mixture_meV_per_atom": 15}, "notes_on_the_results": {"notes": ["No moments survive from a start with parallel spins.", "The band gap is indirect, from a point near k = (0.37, 0.37, 0) to Γ. The least direct gap lies at a point near k = (0.37, 0.37, 0). Here k is in the reciprocal axes of the conventional cell."]}, "run_times": {"relaxation_and_ground_state": ["The learned potential PET-MAD, first guess at the structure, which DFT may not use (6 atoms): 20 s on 4 vCPUs (AMD EPYC).", "Our DFT code, r²SCAN single point, 3 runs (6 atoms): from 7 s (75 k-points) to 11 s (256 k-points) on 4 vCPUs (Intel Xeon), summing to 28 s.", "Our DFT code, r²SCAN relaxation, 2 runs (6 atoms): 12 s (150 k-points, 2 steps) and 15 s (96 k-points, 6 steps) on 4 vCPUs (Intel Xeon).", "Our DFT code, r²SCAN single point with band energies, 3 runs (6 atoms, 100 k-points): from 8 s (bands at 7 k-points) to 11 s (bands at 76 k-points) on 4 vCPUs (Intel Xeon), summing to 28 s.", "Our DFT code, r²SCAN+SOC single point with band energies (6 atoms, 75 k-points, bands at 12 k-points): 18 s on 4 vCPUs (Intel Xeon).", "Our DFT code, r²SCAN+SOC single point with band energies (6 atoms, 75 k-points, with a search for the band edges over many further k-points): 9 s on 16 vCPUs (Intel Xeon).", "Together these used 10 vCPU-minutes."]}}